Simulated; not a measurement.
{"formula": "LaCo4Ga", "space_group": "P-6m2", "property": "Bader charges", "method": {"name": "r²SCAN, with Bader's analysis of the density", "program": "our DFT code", "known_error": "In our tests on over 100 crystals, our DFT code's and VASP's mean charges of an element differed by 0.01 e in the median, and by about 0.3 e at most, in perchlorates, where our DFT code's match a calculation with all the electrons."}, "notes": ["Sites are numbered by element in the order of the structure's list, and are given only where an element's atoms differ by 0.05 e or more.", "A Bader charge is not an oxidation state: in a salt it's usually smaller, and in an alloy it also counts how the atoms share the space.", "Our own script averages the atoms' charges, and gives any maximum of the density on a bond between two like atoms of a non-metal or metalloid to those atoms.", "Electrons between the atoms, as in an electride, count as an atom's unless the density has a maximum there.", "The remaining notes are on the crystal's structure and ground state.", "r²SCAN puts the magnetic metals Cr, Fe and Co too low in energy beside many of their compounds, so one that has been made can seem unstable, most of all where that element is among its competing phases.", "r²SCAN can give a metal moments that are too large, or that the real one lacks, and can choose the wrong order."], "values": {"mean_charges_e": {"La": 1.4, "Co": -0.31, "Ga": -0.17}, "charges_of_unlike_sites_e": {"Co1": -0.25, "Co2": -0.32}, "mean_basin_volumes_Å3": {"La": 20.2, "Co": 14.1, "Ga": 14.4}}, "structure": {"cell": {"a": 5.223, "c": 3.856}, "sites": [["La", "1a", 0, 0, 0], ["Co", "1c", "1/3", "2/3", 0], ["Co", "3k", 0.495, 0.505, 0.5], ["Ga", "1e", "2/3", "1/3", 0]], "relaxed_in": "r²SCAN", "starting_structure": "a guess, made by putting other elements into another crystal's structure, and relaxing or resizing it with learned potentials"}, "ground_state": {"method": "r²SCAN", "program": "our DFT code", "energy_above_hull_meV_per_atom": 160, "magnetic_order": "ferromagnetic"}, "notes_on_the_results": {"notes": ["The remaining notes are on the crystal's structure and ground state.", "Another structure of this formula, one built by analogy with a form of TbCo₄Ga, in space group P6/mmm, lies 64 meV per atom below the crystal."]}, "run_times": {"this_property": ["Our DFT code, r²SCAN single point with Bader charges (6 atoms, 1,400 k-points, spin-polarised): 3.7 min on 4 vCPUs (Intel Xeon)."]}}